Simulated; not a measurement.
{"formula": "CaYAgS3", "space_group": "C2/m", "property": "effective masses", "method": {"name": "r²SCAN without spin–orbit coupling or phonons, as the bare bands' conductivity masses, averaged over each edge's carriers at 300 K", "program": "The DFT code and BoltzTraP2 26.3.1", "known_error": "In our tests against HSE06 with spin–orbit coupling, r²SCAN's mean masses were 8% off for the electrons of 12 semiconductors and 13% off for the holes of nine, which were mostly too light."}, "notes": ["A carrier's mass is the harmonic mean over directions.", "The distance to the next band is the least at one k-point, among the states within 0.1 eV of the edge.", "Coordinates of k are in the reciprocal axes of the conventional cell.", "The remaining notes are on the crystal's structure and ground state.", "r²SCAN puts Cu's and Ag's filled d levels too high, so such a compound's gap is typically 0.6 to 1.1 eV too narrow, and can close."], "values": {"electron_mass_mₑ": 0.45, "electron_masses_by_direction_mₑ": {"along b": 0.35, "along c": 0.35, "normal to the bc plane": 1.1}, "electron_density_of_states_mass_mₑ": 0.5, "effective_density_of_conduction_states_at_300_K_per_cm3": 9e+18, "conduction_bottom_at": "zone-boundary point k = (1, 0, 0)", "distance_to_the_next_conduction_band_eV": 0.74, "hole_mass_mₑ": 0.62, "hole_masses_by_direction_mₑ": {"along b": 0.3, "along c": 0.67, "normal to the bc plane": 30}, "hole_density_of_states_mass_mₑ": 1.2, "effective_density_of_valence_states_at_300_K_per_cm3": 3.4e+19, "valence_top_at": "Γ", "distance_to_the_next_valence_band_eV": 0.62}, "structure": {"cell": {"a": 17.176, "b": 3.88, "c": 8.197, "beta": 103.94}, "sites": [["Ag", "4i", 0.0249, 0, 0.7146], ["Ca", "4i", 0.369, 0, 0.9288], ["Y", "4i", 0.3348, 0, 0.4094], ["S", "2a", 0, 0, 0], ["S", "2d", 0, 0.5, 0.5], ["S", "4i", 0.1711, 0, 0.3538], ["S", "4i", 0.1826, 0, 0.8327]], "relaxed_in": "r²SCAN", "starting_structure": "a calculated one from the Open Quantum Materials Database"}, "ground_state": {"method": "r²SCAN", "program": "dft", "energy_above_hull_meV_per_atom": 45, "magnetic_order": "none"}, "run_times": {"this_property": ["r²SCAN single point with band energies, 6 runs (12 atoms, 96 k-points): from 10 s (bands at 60 k-points) to 62 s (bands at 320 k-points) on 16 vCPUs (AMD EPYC), summing to 2.7 min.", "BoltzTraP2, band interpolation and Boltzmann transport (12 atoms, 2 bands, 664 irreducible k-points): 28 s on 4 vCPUs (AMD EPYC).", "Together these used 45 vCPU-minutes."]}}